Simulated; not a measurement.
{"title": "Further dissociation, on bare Co(0001): first SiH₄ dissociates at its bond to H; and in this step the fragment gives H to the face", "sort": "further dissociation", "process": "Steps of this sort occur in chemical vapour and atomic layer deposition. These molecules and this surface are one of many combinations that were calculated for comparison, and need not be a working process.", "equation": "SiH₃* → SiH₂* + H*", "notation": "A star marks what is bound to the surface.", "surface": "bare Co(0001), carrying the product of SiH₄ → SiH₃* + H*. Its Si atom is bonded to three Co of the face's own", "molecules": ["SiH₄, silane"], "series": [{"series": "on several surfaces: first SiH₄ dissociates at its bond to H; and in this step the fragment gives H to the face", "what_changes": "the surface", "here": "bare Co(0001)"}, {"series": "on bare Co(0001): SiH₄ loses one H after another, the first as it arrives from the gas", "what_changes": "the number of ligands already lost", "here": 1}], "method": {"slab": "The slab was cut from the bulk crystal, with 4 atomic layers. The lowest 2 are held at the bulk's places. The cell has r²SCAN+rVV10's own lattice constants. For this record DFT relaxed all but the 32 held atoms of the slab's 69 (Co₆₄SiH₄), in a periodic cell of 9.85 by 9.85 Å at 120° (0.84 nm²) that is 22.5 Å high.", "dft": "Plane-wave PAW DFT in our DFT code, with a cutoff of 510 eV (around which the plane waves fade out), a 3×3 mesh of k-points shifted from Γ by 0.5 and 0.5 of a step, Gaussian smearing of 0.2 eV and a dipole correction. Structures were converged on r²SCAN+rVV10's own forces, to 0.03 eV/Å unless a doubt says otherwise, by our optimiser, in which a learned potential only chooses the next point. Each energy is then a single point with a search for lower electronic states, magnetic ones included. That search keeps the metal's magnetic order.", "search": "Paths were searched with the potential PET-OMat (PET-OMat-S 1.0, learned from PBE with spin), with D3(BJ) added. From 9 choices of reacting atoms it relaxed 220 poses with the bonds half made, tried to climb from 32 of them to saddles, and drove the bonds from 20 other starts, and found 17 paths, repeats included. The choices were of these sorts: towards a CoH bonded to nine Co and one Si; towards a Co atom bonded to nine Co. A second learned potential made 145 further searches for saddles. 6 of the lowest paths were then tried in DFT. The record gives one that runs downhill from the gas if there is one, and otherwise the lowest, preferring those without side reactions. Each saddle has a negative curvature in DFT, and was followed down on both sides. A lower path, or another reaction altogether, may exist.", "zero_point_terms": "They are harmonic, from the vibrations of 9 atoms at and around the reacting bonds, with all the others held. Each is for r²SCAN+rVV10's own states, and needn't suit a method whose value is between others.", "warnings": "The optimiser's points go through the program's interface for dynamics, which can warn of a trajectory's energy whenever the search jumps to an unrelated structure. A real change of electronic state at a given structure shows against its single point, and is then listed as a doubt."}, "known_errors": ["This sort of step hasn't been checked against measurements. Where 17 of our saddles' energies from the gas were set against experiments, mostly for small molecules on silicon and metals, r²SCAN+rVV10 was off by 0.38 eV on average (70% of their mean size), and too low in 16. On the same structures the error was 0.30 eV (55%) in rev-vdW-DF2, 0.28 eV (51%) in RPBE.", "In 97 random steps of this kind, searched with one potential, a second search with twice the tries found a path more than 0.1 eV lower, or one with no barrier, in 16, where barriers averaged 0.9 eV. Three slower ones hadn't ended, and neither search can find a mechanism that wasn't among its routes.", "On our structures, mostly of non-metals, VASP's single points repeated 133 of r²SCAN+rVV10's barriers to 0.008 eV on average (1% of their mean size), and 159 reaction energies to 0.012 eV (1%). A finer k-mesh moved such values by under 0.01 eV on average (under 1%), and by 0.17 eV at most.", "Energies are electronic ones, extrapolated to no smearing, with no zero-point, thermal or entropy terms and no spin–orbit coupling. They hold for this slab and coverage, and the slab's size wasn't varied for this case."], "reacting_bonds": {"site_and_mechanism": "towards a Co atom bonded to nine Co", "bonds_to_break": ["Si65–H68"], "pairs_that_the_search_drew_together": ["H68–Co58"]}, "outcome": "One saddle was found on the path.", "values": [{"quantity": "barrier", "definition": "The energy of the saddle less that of the surface before the step.", "eV": {"r²SCAN+rVV10": 0.05, "rev-vdW-DF2": 0.02, "RPBE": 0.04}, "agreement": "The slab's 2 methods with dispersion span 0.03 eV.", "zero_point_term_to_add_eV": {"r²SCAN+rVV10": -0.07}}, {"quantity": "reverse barrier", "definition": "The energy of the saddle less that of the path's end.", "eV": {"r²SCAN+rVV10": 0.13, "rev-vdW-DF2": 0.16, "RPBE": 0.13}, "agreement": "The slab's 2 methods with dispersion span 0.03 eV, or 23% of r²SCAN+rVV10's value.", "zero_point_term_to_add_eV": {"r²SCAN+rVV10": -0.05}}, {"quantity": "reaction energy", "definition": "The energy of the path's end less that of the surface before the step. It's negative where the step releases energy. The product is the minimum in which this path ends, and may not be the lowest.", "eV": {"r²SCAN+rVV10": -0.08, "rev-vdW-DF2": -0.13, "RPBE": -0.09}, "zero_point_term_to_add_eV": {"r²SCAN+rVV10": -0.02}}, {"quantity": "reaction energy to the lowest product found", "definition": "The same equation's energy, to the lowest product of a separate search over sites and conformers, which a learned potential proposed and DFT relaxed. No path to that product was calculated. This case's series take this value. Its route or site, before it relaxed: towards a CoH bonded to nine Co and one Si. In it Si65 is bonded to H69, H66, Co64, Co52 and Co63; H68 is bonded to Co63, Co58 and Co62.", "eV": {"r²SCAN+rVV10": -0.19, "rev-vdW-DF2": -0.18, "RPBE": -0.14}}], "rate_constants": {"about": "log₁₀ of rates in s⁻¹ over one saddle at one site, by harmonic transition-state theory. Each takes its method's energies, and r²SCAN+rVV10's quantum vibrations of the atoms that the zero-point terms cover, with those under 50 cm⁻¹ raised to that. The spread is that of the methods with dispersion. It isn't the whole error, since tunnelling, other paths, anharmonic motion and the other atoms' entropy are left out. None is given where a barrier is too low for the theory, or from a molecule that the method binds by under 3kT. They haven't been checked against measurements, and aren't rates of growth or etching.", "tables": [{"of": "Backwards from the path's end over the saddle.", "rates": [{"celsius": 100, "log10_per_second": {"r²SCAN+rVV10": 11.9, "rev-vdW-DF2": 11.5, "RPBE": 11.9}, "spread_in_decades": 0.4}, {"celsius": 200, "log10_per_second": {"r²SCAN+rVV10": null, "rev-vdW-DF2": 11.9, "RPBE": null}}]}]}, "states": {"about": "All of these are r²SCAN+rVV10's, unless a key names another method. An atom's number is its place in the cell, and a bonded neighbour is any atom within about 1.3 times the sum of the covalent radii, which at a saddle can be a mere contact. Energies count from the surface before the step, with any arriving gas far away. An imaginary wavenumber is from DFT's curvature along a direction that the optimiser's model gave, so its size is a lower limit. Stiff vibrations are the harmonic ones above 1300 cm⁻¹, of the atoms around the reacting bonds alone. Atoms' moments are Hirshfeld's. A d band's centre is taken from 10 eV below the Fermi level to 5 eV above. The dipole is the whole cell's, and is positive where its positive end is on top.", "in_order": [{"state": "the surface before the step", "is": "a minimum", "energy_eV": 0.0, "lengths_Å": {"Si65–H68": 1.68, "H68–Co58": 2.74}, "stiff_vibrations_per_cm": [1514, 1517, 2216], "bonded_neighbours_Å": {"Co58": "9 Co at 2.38 to 2.49", "Si65": "H69 1.48, H66 1.68, H68 1.68, Co63 2.25, Co52 2.25, Co64 2.25", "H68": "Co63 1.63, Si65 1.68"}, "bader_charges_e": {"Co58": 0.01, "Si65": 1.72, "H68": -0.55}, "moments_muB": {"cell": 114.13, "Co58": 1.84, "Si65": -0.05, "H68": -0.01}, "work_function_eV": 4.65, "d_band_centres_from_the_fermi_level_eV": {"Co58": -1.82}, "cell's_moment_by_method_muB": {"r²SCAN+rVV10": 114.1, "rev-vdW-DF2": 105.0, "RPBE": 106.1}, "dipole_e_Å": 0.23}, {"state": "the path's start", "is": "a minimum", "energy_eV": 0.0, "lengths_Å": {"Si65–H68": 1.68, "H68–Co58": 2.74}}, {"state": "the saddle", "is": "a saddle", "energy_eV": 0.05, "lengths_Å": {"Si65–H68": 1.98, "H68–Co58": 2.2}, "imaginary_wavenumber_per_cm": 491, "stiff_vibrations_per_cm": [1536, 1634, 2213], "bonded_neighbours_Å": {"Co58": "9 Co at 2.40 to 2.48", "Si65": "H69 1.48, H66 1.69, Co63 2.20, Co64 2.24, Co52 2.26", "H68": "Co63 1.57"}, "bader_charges_e": {"Co58": 0.04, "Si65": 1.5, "H68": -0.3}, "moments_muB": {"cell": 114.03, "Co58": 1.83, "Si65": -0.07, "H68": -0.01}, "work_function_eV": 4.64, "dipole_e_Å": 0.24}, {"state": "the path's end", "is": "a minimum", "energy_eV": -0.08, "lengths_Å": {"Si65–H68": 2.62, "H68–Co58": 1.72}, "stiff_vibrations_per_cm": [1556, 2196], "bonded_neighbours_Å": {"Co58": "H68 1.72, 9 Co at 2.39 to 2.47", "Si65": "H69 1.49, H66 1.70, Co64 2.22, Co52 2.22, Co63 2.25", "H68": "Co63 1.66, Co58 1.72"}, "bader_charges_e": {"Co58": 0.06, "Si65": 1.37, "H68": -0.33}, "moments_muB": {"cell": 114.0, "Co58": 1.74, "Si65": -0.1, "H68": -0.01}, "work_function_eV": 4.66, "dipole_e_Å": 0.22}]}, "structures": {"about": "Positions in Å of the reacting groups and the atoms that hold them, with the vacuum along +z. The slab is periodic in its plane, so two bonded atoms may be printed a cell apart. The minima and saddles are r²SCAN+rVV10's.", "the path's start": "Co52 -2.44 7.13 12.08; Co58 -4.94 2.83 11.97; Co63 -3.69 4.91 12.09; Co64 -4.99 7.15 12.09; Si65 -3.71 6.39 13.78; H66 -5.28 7.01 13.69; H68 -3.96 4.73 13.69; H69 -3.50 6.52 15.24", "the saddle": "Co52 -2.45 7.11 12.11; Co58 -4.94 2.84 12.01; Co63 -3.70 4.91 12.05; Co64 -4.99 7.16 12.08; Si65 -3.78 6.30 13.75; H66 -5.30 7.04 13.68; H68 -4.31 4.42 13.41; H69 -3.69 6.20 15.23", "the path's end": "Co52 -2.43 7.12 12.10; Co58 -4.94 2.83 12.00; Co63 -3.70 4.96 12.10; Co64 -5.00 7.18 12.07; Si65 -3.75 6.47 13.76; H66 -5.26 7.23 13.67; H68 -4.84 4.20 13.04; H69 -3.69 6.40 15.25"}, "run_times": ["search for the lowest product with the learned potential PET-OMat and D3(BJ), 2 runs (69 atoms): 91 to 192 s each on 16 vCPUs (AMD EPYC, Intel Xeon).", "first guesses at the step's saddles with the learned potential PET-OMat and D3(BJ), 2 runs (69 atoms): 120 to 196 s each on 16 vCPUs (AMD EPYC).", "relaxations with a learned potential, and not DFT, 2 runs (69 atoms): 12 to 29 s each on one shared H100.", "checks of the proposed structures with the learned potential PET-OMat and D3(BJ), 3 runs (69 atoms): 14 to 35 s each on 8 vCPUs (AMD EPYC, Intel Xeon).", "r²SCAN+rVV10 relaxation in our DFT code, with the learned potential PET-OMat choosing the steps, 9 runs (64 to 69 atoms): 338 to 1,142 s each on 16 vCPUs (AMD EPYC, Intel Xeon).", "r²SCAN+rVV10 single point in our DFT code, with a search for lower electronic states, 12 runs (64 to 69 atoms): 294 to 630 s each on 16 vCPUs (AMD EPYC, Intel Xeon).", "r²SCAN+rVV10 relaxation of a molecule in our DFT code, with the learned potential PET-MAD choosing the steps (5 atoms): 16 s on 8 vCPUs (AMD EPYC).", "r²SCAN+rVV10 single point of a molecule in our DFT code, with a search for lower electronic states (5 atoms): 19 s on 8 vCPUs (AMD EPYC).", "search for the step's paths with the learned potential PET-OMat and D3(BJ) (69 atoms): 343 s on 16 vCPUs (Intel Xeon).", "searches for saddles and their ends with a learned potential, and not DFT, 3 runs (69 atoms): 9 to 106 s each on one shared H100.", "turning groups about their bonds, with no energies: 3 s on 4 vCPUs (AMD EPYC).", "r²SCAN+rVV10 search for saddles and their ends in our DFT code, with the learned potential PET-OMat choosing the steps (69 atoms): 3,035 s on 16 vCPUs (AMD EPYC).", "rev-vdW-DF2 single point in our DFT code, with a search for lower electronic states, 2 runs (69 atoms): 139 to 489 s each on 16 vCPUs (AMD EPYC, Intel Xeon).", "RPBE single point in our DFT code, with a search for lower electronic states, 2 runs (69 atoms): 150 to 184 s each on 16 vCPUs (AMD EPYC).", "rev-vdW-DF2 single points on 2 structures in our DFT code, with a search for lower electronic states (69 atoms): 337 s on 16 vCPUs (AMD EPYC).", "RPBE single points on 2 structures in our DFT code, with a search for lower electronic states (69 atoms): 951 s on 16 vCPUs (Intel Xeon).", "r²SCAN+rVV10 force constants by finite differences in our DFT code, 3 runs (69 atoms): 2,397 to 7,068 s each on 16 vCPUs (AMD EPYC, Intel Xeon)."]}